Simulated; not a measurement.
{"title": "Selective deposition: binding and first reactions of HfCl₄ [hafnium tetrachloride] on hydroxylated wurtzite ZnO(0001), with 5.6 bridging OH per nm²", "notation": "A star marks what is bound to the surface.", "series": [{"series": "Selective deposition: HfCl₄ [hafnium tetrachloride] on each surface", "what_changes": "the surface"}, {"series": "Selective deposition: each precursor on hydroxylated wurtzite ZnO(0001), with 5.6 bridging OH per nm²", "what_changes": "the precursor"}], "method": {"slab": "The slab was cut from the bulk crystal, with 4 bilayers, of which the lowest 2 are held. It has one OH for every two top Zn, at places that were sought with the learned potential PET-MAD and ranked in r²SCAN+rVV10. Its back has H on half of the O, which fills its bands. For this record DFT relaxed all but the 54 held atoms of the slab's 114 (Zn₄₈H₁₂O₅₄), in a periodic cell of 11.17 by 11.17 Å at 120° (1.08 nm²) that is 30 Å high.", "dft": "Plane-wave PAW DFT, with a cutoff of 540 eV (around which the plane waves fade out), the Γ point alone, Gaussian smearing of 0.01 eV and a dipole correction. Each gas is one molecule in a box, at the same cutoff. Structures were converged on r²SCAN+rVV10's own forces, to 0.03 eV/Å unless a doubt says otherwise, by our optimiser, in which a learned potential only chooses the next point. Each energy is then a single point with a search for lower electronic states, magnetic ones included. The values in HSE06-D3(BJ), optB88-vdW, rev-vdW-DF2 and ωB97M-V are such single points on r²SCAN+rVV10's structures, and not those methods' own minima or saddles.", "search_for_poses": "Poses of the whole molecule were proposed by the learned potential PET-MAD-S 1.6.0 and another learned potential, from 208 starts and by brief heating. DFT relaxed 7 of the lowest. The bound state is the lowest that stayed whole, of those and of the reactions' own starts, and a lower one may exist.", "search_for_reactions": "The sorts of reaction were chosen by rule, from the molecule's groups and the face's sites. Each was searched with the potential PET-MAD (PET-MAD-S 1.6, learned from r²SCAN without spin), with D3(BJ) added, from many docked starts at a few sites of each kind and from the lowest poses, by climbing from half-made bonds and by driving them. A second search with a learned potential proposed further paths. DFT followed the likeliest paths of the likeliest sorts, going by their tops and by how firmly their products are held. A product is its own path's, and a lower one may lie at another site. A saddle has a negative curvature in DFT, and was followed down on both sides. No barrier was searched for between the gas, the bound state and a path's own start. A lower path, or another reaction altogether, may exist.", "warnings": "The optimiser's points go through the program's interface for dynamics, which can warn of a trajectory's energy whenever the search jumps to an unrelated structure. A real change of electronic state at a given structure shows against its single point, and is then listed as a doubt.", "states": "All of these are r²SCAN+rVV10's, unless a key names another method. An atom's number is its place in the cell, and a bonded neighbour is any atom within about 1.3 times the sum of the covalent radii, which at a saddle can be a mere contact. Energies count from the surface before the step, with any arriving gas far away. An imaginary wavenumber is from DFT's curvature along a direction that the optimiser's model gave, so its size is a lower limit. A slab's gap and edges are those of the whole thin slab at its k-points, surface states and underside included, so they aren't the material's own. Where a molecule has no bound empty level, its LUMO is a state of its box. The dipole is the whole cell's, and is positive where its positive end is on top. Lists of vibrations hold the other atoms still, and so can give a smaller imaginary one. Positions are those of the molecule and the atoms that hold it, with the vacuum along +z."}, "known_errors": ["This method's transition states missed our check against measurements: r²SCAN+rVV10 put 18 of 19, mostly of small molecules on silicon and metals, lower against the gas than experiments do, and was off by 0.38 eV on average (76% of their mean size, or 3.7 decades in a rate at 250 °C), and rev-vdW-DF2 by 0.30 eV (59%). A second check judged r²SCAN+rVV10's mean errors by pass marks that we fixed beforehand. Its measurements are mostly of small molecules, and its desorptions mostly of weakly bound ones, near 200 K. The 55 free-energy barriers to desorption from metals were 22% off, mostly too high, which passes, but is no better than guessing one value for all (rev-vdW-DF2 was 30% off, mostly too low, and misses). Without Au and Ag r²SCAN+rVV10's error is 32%, which would miss. The 31 on bare oxides and graphite were 18% off, which passes (rev-vdW-DF2 was 29% off, and misses). The 20 prefactors of desorption were 1.5 decades off, mostly too high, which only just passes, but is no better than guessing one value for all. The 16 free-energy barriers to a first reaction on metals were 26% off, mostly too low, which misses (rev-vdW-DF2 was 26% off, mostly too low, and misses). The 14 free-energy barriers to a layer's decomposition on metals were 51% off, mostly too high, which misses, and is no better than guessing one value for all (rev-vdW-DF2 was 50% off, and misses). The worst was four times too high, in a perfect layer that left its fragments no free site, and 3 more layers gave no value. The 10 chances that a precursor reacts at a collision were 4.2 decades off, too high in 8, which misses, and is no better than guessing one value for all (rev-vdW-DF2 was 4.0 decades off, too high in 8, and misses). About half of those references are our estimates from the dose that saturates a face, whereas the calculation is for its best site. The 12 chances that H₂ or CH₄ reacts at a collision with a metal were 1.6 decades off, too high in 12, which passes (rev-vdW-DF2 was 1.0 decades off, too high in 10, and passes). The 43 full layers' densities were 27% off, which misses. On metals the outcome was right for 42 of 43 molecules that react on heating, and 18 of 27 that leave whole, which misses. Another 5 of its slowest cases hadn't ended. No rate was checked for a precursor of Mo, Ru or Hf, on a native oxide, or for any precursor on a layer.", "In r²SCAN+rVV10, 39 bound states moved by 0.02 eV on average (1% of the binding), and by 0.2 eV at most. The tops of 34 fastest reactions moved by 0.11 eV (11% of the barrier): four were lower by 0.1 to 0.5 eV, and three were higher, the worst by 0.8 and 1.2 eV. Once a slower reaction's top fell by 0.5 eV, which made it the fastest. Both searches share their potentials and their rules for sites, so they can miss the same path.", "Outside the rates, energies are electronic ones, extrapolated to no smearing, with no zero-point, thermal or entropy terms and no spin–orbit coupling. They hold for this slab and coverage, and the slab's size wasn't varied for this case.", "The face is one ideal slab, without steps, defects or impurities other than any that its description names, and it carries one such molecule in each cell.", "These are calculated steps on ideal slabs, and no forecast of whether or where a film grows, even where the methods agree. A rule that we built on such steps called 22 of 50 published cases of selective deposition rightly (44%), where always saying “no selectivity” gets 25."], "doubts": ["The slab is undoped, so the field of the crystal's spontaneous polarisation isn't screened by carriers.", "Some of these results are doubtful; see the notes after them."], "binding": {"value": {"quantity": "adsorption energy, which is negative where it binds. With its sign turned it's the barrier to desorption, if none lies in the way of adsorption", "eV": {"r²SCAN+rVV10": -3.83, "HSE06-D3(BJ)": -4.12, "optB88-vdW": -3.55, "rev-vdW-DF2": -3.35, "ωB97M-V": -3.83}, "agreement": "The slab's 5 methods with dispersion agree on the sign, and span 0.77 eV, or 20% of r²SCAN+rVV10's value."}, "relaxed_poses_above_the_lowest_in_r²SCAN+rVV10_eV": "0.00, 0.00, 0.07, 0.21, 0.21, 0.24 (it reacted), 0.31. These are the relaxations' own energies, before any search for a lower magnetic state.", "held_by": "1 bond between its Hf and the face's O and 3 bonds between its Cl and the face's Zn", "shortest_distances_Å": {"its Hf to the face's O": 1.84, "its Cl to the face's Zn": 2.41}, "its_most_stretched_bond": "Hf–Cl, by 11%", "states": {"the surface alone": {"bonded_neighbours_Å": {"Zn92": "O85 1.98, O83 2.05, O80 2.06, O106 2.20, O103 2.20", "O106": "H112 0.96, Zn102 2.09, Zn92 2.20, Zn94 2.21"}, "bader_charges_e": {"Zn92": 1.34, "O106": -1.25}, "gap_eV": {"r²SCAN+rVV10": 1.57, "HSE06-D3(BJ)": 2.86}, "band_edges_from_the_vacuum_eV": {"r²SCAN+rVV10": {"highest_filled": -4.23, "lowest_empty": -2.67}, "HSE06-D3(BJ)": {"highest_filled": -4.99, "lowest_empty": -2.13}}, "dipole_e_Å": 0.35}, "the free molecule": {"bonded_neighbours_Å": {"Hf115": "Cl119 2.30, Cl116 2.30, Cl118 2.30, Cl117 2.30", "Cl119": "Hf115 2.30"}, "bader_charges_e": {"Hf115": 2.39, "Cl119": -0.6}, "homo_lumo_gap_eV": {"r²SCAN+rVV10": 5.88, "HSE06-D3(BJ)": 6.82}}, "the bound molecule": {"bonded_neighbours_Å": {"Zn92": "O83 1.92, O85 1.93, O80 1.96, Cl119 2.41", "O106": "Hf115 1.84, Zn102 1.96", "Hf115": "O106 1.84, Cl118 2.33, Cl116 2.48, Cl119 2.54, Cl117 2.55", "Cl119": "Zn92 2.41, Hf115 2.54"}, "bader_charges_e": {"Zn92": 1.27, "O106": -1.21, "Hf115": 2.45, "Cl119": -0.68, "sum over the atoms from the gas": -0.25}, "gap_eV": {"r²SCAN+rVV10": 1.67, "HSE06-D3(BJ)": 2.98}, "dipole_e_Å": -0.79}}, "vibrations": {"method": "r²SCAN+rVV10, harmonic, with imaginary wavenumbers written as negative", "moving_atoms": "H2Cl4HfO2", "zero_point_energy_less_the_reactants_eV": 0.1, "wavenumbers_per_cm": [3304, 3131, 1656, 991, 897, 779, 691, 386, 362, 340, 297, 273, 255, 223, 210, 188, 173, 166, 155, 132, 124, 81, 73, 68, 49, 43, 28]}, "positions_Å": "O80 1.83 6.40 14.83; O83 1.65 9.69 14.75; O85 -0.99 7.94 14.73; Zn92 0.86 8.03 15.31; Zn94 0.95 4.70 15.30; Zn99 -1.99 3.14 15.56; Zn102 -2.01 6.39 15.40; O106 -1.77 6.70 17.32; Hf115 -0.39 6.00 18.30; Cl116 -1.29 3.71 18.04; Cl117 1.77 4.83 17.59; Cl118 -0.76 6.42 20.56; Cl119 1.00 8.04 17.71"}, "reactions": [{"sort": "scission of its Hf–Cl bond", "equation": "HfCl₄ → HfCl₃* + Cl*", "reacting_bonds": {"where_the_path's_search_began": "with the molecule's Hf brought to an OH bonded to three Zn, and its Cl to a Zn atom bonded to four O, across the bond between those", "bonds_to_form": ["Hf115–O106", "Cl117–Zn102"], "bonds_to_break": ["Hf115–Cl117"], "bonds_free_to_break_or_stay": ["O106–Zn102"]}, "outcome": "Two saddles were found on the path. DFT relaxed another start to a lower form of the product than the path's end, and that gives the reaction energy. No way to it was joined.", "values": [{"quantity": "barrier, from the bound molecule to the highest saddle", "eV": {"r²SCAN+rVV10": 0.49, "HSE06-D3(BJ)": 0.53, "optB88-vdW": 0.47, "rev-vdW-DF2": 0.48, "ωB97M-V": 0.33}, "agreement": "The slab's 5 methods with dispersion span 0.20 eV, or 41% of r²SCAN+rVV10's value."}, {"quantity": "energy of the highest saddle, from the reactants apart", "eV": {"r²SCAN+rVV10": -3.34, "HSE06-D3(BJ)": -3.58, "optB88-vdW": -3.07, "rev-vdW-DF2": -2.87, "ωB97M-V": -3.5}, "agreement": "The slab's 5 methods with dispersion agree on the sign, and span 0.71 eV, or 21% of r²SCAN+rVV10's value."}, {"quantity": "reaction energy with all the products on the surface, from the reactants apart", "eV": {"r²SCAN+rVV10": -4.38, "HSE06-D3(BJ)": -4.72, "optB88-vdW": -4.12, "rev-vdW-DF2": -3.94, "ωB97M-V": -4.43}, "agreement": "The slab's 5 methods with dispersion agree on the sign, and span 0.78 eV, or 18% of r²SCAN+rVV10's value."}], "states": [{"state": "the path's start", "is": "a minimum", "energy_eV": -3.61, "lengths_Å": {"Hf115–O106": 2.12, "Cl117–Zn102": 4.45, "Hf115–Cl117": 2.41, "O106–Zn102": 1.95}, "bonded_neighbours_Å": {"Zn102": "O84 1.94, O106 1.95, O85 1.95, O90 1.96", "O106": "H112 0.96, Zn102 1.95, Hf115 2.12", "Hf115": "O105 2.06, O106 2.12, Cl118 2.37, Cl117 2.41, Cl119 2.41, Cl116 2.75", "Cl117": "Hf115 2.41"}, "bader_charges_e": {"Zn102": 1.31, "O106": -1.28, "Hf115": 2.6, "Cl117": -0.69, "sum over the atoms from the gas": -0.13}, "gap_eV": {"r²SCAN+rVV10": 1.64, "HSE06-D3(BJ)": 2.96}, "dipole_e_Å": -1.56, "other_bonds_since_the_reactants": "Zn94–Cl116 and O105–Hf115 formed, and Zn91–O105, Zn92–O106, Zn94–O105, Zn94–O106 and Zn96–O108 parted"}, {"state": "saddle 1", "is": "a saddle", "energy_eV": -3.34, "lengths_Å": {"Hf115–O106": 2.2, "Cl117–Zn102": 2.69, "Hf115–Cl117": 2.55, "O106–Zn102": 2.23}, "angles_deg": {"Cl117–Hf115–O106": 77, "Zn102–O106–Hf115": 113, "Hf115–Cl117–Zn102": 89, "O106–Zn102–Cl117": 74}, "imaginary_wavenumber_per_cm": 39, "bonded_neighbours_Å": {"Zn102": "O90 1.96, O85 1.97, O84 1.97, O106 2.23, Cl117 2.69", "O106": "H112 0.97, Zn94 2.04, Zn102 2.23, Hf115 2.20", "Hf115": "O105 2.04, O106 2.20, Cl118 2.35, Cl119 2.44, Cl116 2.47, Cl117 2.55", "Cl117": "Hf115 2.55, Zn102 2.69"}, "bader_charges_e": {"Zn102": 1.31, "O106": -1.28, "Hf115": 2.59, "Cl117": -0.7, "sum over the atoms from the gas": -0.17}, "gap_eV": {"r²SCAN+rVV10": 1.65, "HSE06-D3(BJ)": 2.96}, "dipole_e_Å": -1.35, "other_bonds_since_the_reactants": "O105–Hf115 formed, and Zn91–O105, Zn92–O106, Zn94–O105 and Zn96–O108 parted"}, {"state": "intermediate 1", "is": "a minimum", "energy_eV": -3.54, "lengths_Å": {"Hf115–O106": 2.13, "Cl117–Zn102": 2.28, "Hf115–Cl117": 2.71, "O106–Zn102": 3.65}, "other_bonds_since_the_reactants": "O105–Hf115 formed, and Zn91–O105, Zn92–O106, Zn94–O105 and Zn96–O108 parted"}, {"state": "saddle 2", "is": "a saddle", "energy_eV": -3.4, "lengths_Å": {"Hf115–O106": 2.1, "Cl117–Zn102": 2.27, "Hf115–Cl117": 3.29, "O106–Zn102": 3.42}, "angles_deg": {"Cl117–Hf115–O106": 75, "Zn102–O106–Hf115": 90, "Hf115–Cl117–Zn102": 91, "O106–Zn102–Cl117": 71}, "imaginary_wavenumber_per_cm": 65, "bonded_neighbours_Å": {"Zn102": "O90 1.94, O84 1.96, O85 1.96, Cl117 2.27", "O106": "H112 0.96, Zn94 1.99, Hf115 2.10", "Hf115": "O105 2.04, O106 2.10, Cl116 2.34, Cl118 2.40, Cl119 2.40", "Cl117": "Zn102 2.27"}, "bader_charges_e": {"Zn102": 1.26, "O106": -1.26, "Hf115": 2.57, "Cl117": -0.69, "sum over the atoms from the gas": -0.13}, "gap_eV": {"r²SCAN+rVV10": 1.64, "HSE06-D3(BJ)": 2.95}, "dipole_e_Å": -1.34, "other_bonds_since_the_reactants": "O105–Hf115 formed, and Zn91–O105, Zn92–O106, Zn94–O105 and Zn96–O108 parted"}, {"state": "the path's end", "is": "a minimum", "energy_eV": -3.53, "lengths_Å": {"Hf115–O106": 2.06, "Cl117–Zn102": 2.48, "Hf115–Cl117": 4.21, "O106–Zn102": 3.54}, "bonded_neighbours_Å": {"Zn102": "O84 1.93, O85 1.94, O90 1.95, Cl117 2.48", "O106": "H112 0.96, Zn94 2.02, Hf115 2.06", "Hf115": "O105 2.01, O106 2.06, Cl116 2.33, Cl118 2.40, Cl119 2.41", "Cl117": "Zn102 2.48, Zn97 2.50, Zn96 2.61"}, "bader_charges_e": {"Zn102": 1.26, "O106": -1.26, "Hf115": 2.56, "Cl117": -0.66, "sum over the atoms from the gas": -0.12}, "gap_eV": {"r²SCAN+rVV10": 1.66, "HSE06-D3(BJ)": 2.97}, "dipole_e_Å": -1.07, "other_bonds_since_the_reactants": "Zn96–Cl117, Zn97–Cl117 and O105–Hf115 formed, and Zn91–O105, Zn92–O106, Zn94–O105 and Zn96–O108 parted"}, {"state": "the products together on the surface", "bonded_neighbours_Å": {"Zn102": "O84 1.95, O90 1.96, O85 1.98, O106 2.06", "O106": "H112 0.96, Zn92 2.06, Zn102 2.06, Zn94 2.27", "Hf115": "O107 1.87, O103 2.06, Cl119 2.36, Cl116 2.40, Cl117 2.64", "Cl117": "Zn97 2.33, Hf115 2.64"}, "bader_charges_e": {"Zn102": 1.31, "O106": -1.25, "Hf115": 2.52, "Cl117": -0.69}, "gap_eV": {"r²SCAN+rVV10": 1.67, "HSE06-D3(BJ)": 2.99}, "dipole_e_Å": -1.23}], "vibrations_at_its_top": {"method": "r²SCAN+rVV10, harmonic, with imaginary wavenumbers written as negative", "moving_atoms": "H2Cl4HfO2", "zero_point_energy_less_the_reactants_eV": 0.06, "wavenumbers_per_cm": [3669, 3183, 1098, 833, 819, 647, 579, 443, 378, 356, 350, 289, 284, 259, 236, 216, 148, 126, 120, 110, 83, 75, 65, 44, 37, 34, -16]}, "positions_Å": {"saddle 1": "O84 -3.77 6.32 14.83; O85 -1.05 7.89 14.71; O90 -1.00 4.74 14.65; Zn94 0.82 4.85 15.43; Zn102 -1.90 6.28 15.45; O105 -1.42 3.08 17.17; O106 -0.23 5.85 16.87; H112 0.18 6.54 17.41; Hf115 -0.84 4.51 18.51; Cl116 1.45 3.63 18.19; Cl117 -3.06 5.52 17.76; Cl118 -1.53 3.29 20.40; Cl119 -0.21 6.52 19.74", "the products together on the surface": "O84 -3.67 6.52 14.90; O85 -0.98 8.11 14.65; O90 -1.02 4.79 14.70; Zn92 0.80 7.89 15.44; Zn94 0.77 4.78 15.52; Zn97 -1.96 9.64 15.34; Zn99 -2.03 3.28 15.42; Zn102 -1.78 6.46 15.40; O103 0.67 11.61 17.41; O106 -0.15 6.53 16.65; O107 -2.34 12.71 17.28; H112 -0.27 6.64 17.60; Hf115 -1.06 12.00 18.45; Cl116 -0.08 14.04 19.24; Cl117 -1.59 9.54 17.63; Cl118 -2.33 3.73 17.62; Cl119 -2.01 11.33 20.51"}}, {"sort": "exchange of its Cl with the face's O–H", "equation": "O–H* + HfCl₄ → O–HfCl₃* + HCl", "reacting_bonds": {"where_the_path's_search_began": "at an OH bonded to three Zn, with that group's own hydrogen", "bonds_to_form": ["H109–Cl118", "Hf115–O103"], "bonds_to_break": ["O103–H109"], "bonds_free_to_break_or_stay": ["Hf115–Cl118"]}, "outcome": "Two saddles were found on the path.", "doubts": ["Some of these results are doubtful; see the notes after them."], "values": [{"quantity": "barrier, from the bound molecule to the highest saddle", "eV": {"r²SCAN+rVV10": 0.96, "HSE06-D3(BJ)": 0.99, "optB88-vdW": 0.94, "rev-vdW-DF2": 0.94, "ωB97M-V": 0.93}, "agreement": "The slab's 5 methods with dispersion span 0.06 eV, or 6% of r²SCAN+rVV10's value."}, {"quantity": "energy of the highest saddle, from the reactants apart", "eV": {"r²SCAN+rVV10": -2.87, "HSE06-D3(BJ)": -3.13, "optB88-vdW": -2.6, "rev-vdW-DF2": -2.4, "ωB97M-V": -2.9}, "agreement": "The slab's 5 methods with dispersion agree on the sign, and span 0.73 eV, or 25% of r²SCAN+rVV10's value."}, {"quantity": "largest rise to a saddle on the path itself, between the two states that give it in r²SCAN+rVV10", "definition": "The energy of saddle 2 less that of intermediate 1. It's the path's largest rise from a minimum to a later saddle.", "eV": {"r²SCAN+rVV10": 1.47, "HSE06-D3(BJ)": 1.53, "optB88-vdW": 1.36, "rev-vdW-DF2": 1.36, "ωB97M-V": 1.51}, "agreement": "The slab's 5 methods with dispersion span 0.17 eV, or 12% of r²SCAN+rVV10's value."}, {"quantity": "reaction energy with all the products on the surface, from the reactants apart", "eV": {"r²SCAN+rVV10": -2.97, "HSE06-D3(BJ)": -3.23, "optB88-vdW": -2.81, "rev-vdW-DF2": -2.63, "ωB97M-V": -2.87}, "agreement": "The slab's 5 methods with dispersion agree on the sign, and span 0.60 eV, or 20% of r²SCAN+rVV10's value."}, {"quantity": "reaction energy with the by-product in the gas, from the reactants apart", "eV": {"r²SCAN+rVV10": -2.18, "HSE06-D3(BJ)": -2.45, "optB88-vdW": -2.05, "rev-vdW-DF2": -1.91, "ωB97M-V": -2.24}, "agreement": "The slab's 5 methods with dispersion agree on the sign, and span 0.54 eV, or 25% of r²SCAN+rVV10's value."}, {"quantity": "desorption energy of the by-product, which includes the surface's relaxation afterwards, with no barrier searched for", "eV": {"r²SCAN+rVV10": 0.79, "HSE06-D3(BJ)": 0.78, "optB88-vdW": 0.77, "rev-vdW-DF2": 0.72, "ωB97M-V": 0.63}, "agreement": "The slab's 5 methods with dispersion agree on the sign, and span 0.16 eV, or 20% of r²SCAN+rVV10's value."}], "states": [{"state": "saddle 1", "is": "a saddle", "energy_eV": -2.87, "lengths_Å": {"H109–Cl118": 1.84, "Hf115–O103": 1.97, "O103–H109": 1.02, "Hf115–Cl118": 3.15}, "angles_deg": {"O103–H109–Cl118": 150, "Hf115–Cl118–H109": 49, "H109–O103–Hf115": 101, "Cl118–Hf115–O103": 60}, "imaginary_wavenumber_per_cm": 86, "bonded_neighbours_Å": {"O103": "H109 1.02, Hf115 1.97, Zn95 2.01", "H109": "O103 1.02", "Hf115": "O103 1.97, O107 2.04, Cl119 2.32, Cl116 2.46, Cl117 2.63, Cl118 3.15", "Cl118": "Hf115 3.15"}, "bader_charges_e": {"O103": -1.28, "H109": 0.6, "Hf115": 2.56, "Cl118": -0.76}, "gap_eV": {"r²SCAN+rVV10": 1.65, "HSE06-D3(BJ)": 2.97}, "dipole_e_Å": -1.09, "other_bonds_since_the_reactants": "Zn93–Cl116, Zn97–Cl117 and O107–Hf115 formed, and Zn92–O103, Zn93–O107, Zn95–O107 and Zn97–O103 parted"}, {"state": "the path's end", "is": "a minimum", "energy_eV": -2.97, "lengths_Å": {"H109–Cl118": 1.42, "Hf115–O103": 1.84, "O103–H109": 2.9, "Hf115–Cl118": 4.57}, "bonded_neighbours_Å": {"O103": "Hf115 1.84, Zn95 1.91", "H109": "Cl118 1.42", "Hf115": "O103 1.84, O107 2.02, Cl119 2.37, Cl116 2.54, Cl117 2.58", "Cl118": "H109 1.42, Zn99 2.54"}, "bader_charges_e": {"O103": -1.21, "H109": 0.42, "Hf115": 2.51, "Cl118": -0.5}, "gap_eV": {"r²SCAN+rVV10": 1.65, "HSE06-D3(BJ)": 2.96}, "dipole_e_Å": -1.08, "other_bonds_since_the_reactants": "Zn97–Cl117, Zn99–Cl118 and O107–Hf115 formed, and Zn92–O103, Zn93–O107, Zn95–O107, Zn97–O103 and Zn99–O105 parted"}, {"state": "the surface after the step", "is": "a minimum", "lengths_Å": {"Hf115–O103": 1.84}, "bonded_neighbours_Å": {"O103": "Hf115 1.84, Zn95 1.91", "Hf115": "O103 1.84, O107 2.04, Cl119 2.35, Cl116 2.55, Cl117 2.58"}, "bader_charges_e": {"O103": -1.21, "Hf115": 2.51}, "gap_eV": {"r²SCAN+rVV10": 1.63, "HSE06-D3(BJ)": 2.94}, "band_edges_from_the_vacuum_eV": {"r²SCAN+rVV10": {"highest_filled": -6.44, "lowest_empty": -4.81}, "HSE06-D3(BJ)": {"highest_filled": -7.3, "lowest_empty": -4.36}}, "dipole_e_Å": -0.98, "other_bonds_since_the_reactants": "Zn93–Cl116, Zn97–Cl117 and O107–Hf115 formed, and Zn92–O103, Zn93–O107, Zn95–O107, Zn97–O103 and Zn99–O105 parted"}], "notes_on_the_results": {"doubts": ["By intermediate 1, O107–H113 parted too. The energies include that.", "By the surface after the step, Zn99–O105 parted too. The energies include that."]}}], "rates": {"about": "Rates are by transition-state theory, from each named method's energies on r²SCAN+rVV10's structures, with a value for each temperature. The spread is the range of the methods' logarithms. rev-vdW-DF2 and optB88-vdW are close kin, so their agreement shows little. Gases are ideal, with their translation, rigid rotation, symmetry number and spin. Calculated vibrations are r²SCAN+rVV10's harmonic ones, of the whole molecule and of the surface's light atoms that it engages. A small imaginary one counts as real, and any under 50 cm⁻¹ is raised to that. Every site is taken to cover 0.2 nm², to match the calculated one, to ignore its neighbours and to trap each molecule that strikes it while it's empty. Desorption follows from that by detailed balance. “At once” marks a constant over kT/h, about 10¹³ s⁻¹, where this theory fails and no spread is given. A reaction's rate is how fast an unreacted site is converted for good, if that were its only reaction. A product can fall back until its by-product leaves, or until a further step uses it up, which is assumed to take a second. Only the time that a site spends unreacted is counted, unless a reaction's note says otherwise, so a rate can exceed that step's. The rate includes the wait for a molecule, so it can't exceed the collisions, and methods that all reach that limit may still differ on the barrier. Tunnelling, other conformers and a weakly bound molecule's free gliding are left out, so the spread isn't the whole error. These are single steps on an ideal face, and not rates of growth.", "celsius": [150, 250, 350, 450], "gas_pressure_Pa": 10, "log10_collisions_with_a_site_per_second": [4.2, 4.1, 4.1, 4.0], "the_whole_molecule": {"vibrations": "calculated", "entropy_of_adsorption_J_per_mol_K_at_250_C_and_1_bar": -193, "desorption": {"log10_prefactor_per_second_at_250_C": 17.9, "arrhenius_activation_energy_eV_at_250_C": {"r²SCAN+rVV10": 3.69, "rev-vdW-DF2": 3.21, "optB88-vdW": 3.41, "HSE06-D3(BJ)": 3.98, "ωB97M-V": 3.7}, "log10_rate_constant_per_second": {"r²SCAN+rVV10": [-26.0, -17.6, -11.9, -7.8], "rev-vdW-DF2": [-20.3, -13.0, -8.0, -4.5], "optB88-vdW": [-22.7, -14.9, -9.7, -5.9], "HSE06-D3(BJ)": [-29.5, -20.4, -14.3, -9.8], "ωB97M-V": [-26.1, -17.7, -12.0, -7.8], "spread": [9.2, 7.4, 6.3, 5.3]}}, "log10_share_of_sites_taken_if_it_did_not_react": {"r²SCAN+rVV10": [0.0, 0.0, 0.0, 0.0], "rev-vdW-DF2": [0.0, 0.0, 0.0, 0.0], "optB88-vdW": [0.0, 0.0, 0.0, 0.0], "HSE06-D3(BJ)": [0.0, 0.0, 0.0, 0.0], "ωB97M-V": [0.0, 0.0, 0.0, 0.0], "spread": [0.0, 0.0, 0.0, 0.0]}}, "reactions": [{"equation": "HfCl₄ → HfCl₃* + Cl*", "vibrations": "calculated", "over_its_transition_state_from_the_bound_molecule": {"log10_prefactor_per_second_at_250_C": 12.8, "arrhenius_activation_energy_eV_at_250_C": {"r²SCAN+rVV10": 0.47, "rev-vdW-DF2": 0.46, "optB88-vdW": 0.46, "HSE06-D3(BJ)": 0.51, "ωB97M-V": 0.31}, "log10_rate_constant_per_second": {"r²SCAN+rVV10": [7.2, 8.3, 9.0, 9.6], "rev-vdW-DF2": [7.3, 8.4, 9.1, 9.6], "optB88-vdW": [7.4, 8.4, 9.1, 9.6], "HSE06-D3(BJ)": [6.7, 7.9, 8.7, 9.2], "ωB97M-V": [9.1, 9.8, 10.3, 10.7], "spread": [2.4, 1.9, 1.6, 1.5]}}, "log10_reverse_rate_constant_per_second": {"r²SCAN+rVV10": [0.1, 2.5, 4.1, 5.2], "rev-vdW-DF2": [-0.3, 2.1, 3.8, 5.0], "optB88-vdW": [0.0, 2.3, 4.0, 5.1], "HSE06-D3(BJ)": [-1.1, 1.5, 3.3, 4.5], "ωB97M-V": [1.4, 3.5, 5.0, 6.0], "spread": [2.5, 2.0, 1.7, 1.5]}, "log10_chance_that_a_colliding_molecule_reacts_before_it_leaves": {"r²SCAN+rVV10": [0.0, 0.0, 0.0, 0.0], "rev-vdW-DF2": [0.0, 0.0, 0.0, 0.0], "optB88-vdW": [0.0, 0.0, 0.0, 0.0], "HSE06-D3(BJ)": [0.0, 0.0, 0.0, 0.0], "ωB97M-V": [0.0, 0.0, 0.0, 0.0], "spread": [0.0, 0.0, 0.0, 0.0]}, "log10_rate_per_site_per_second_if_it_were_the_only_reaction": {"r²SCAN+rVV10": [4.2, 4.1, 4.0, 3.9], "rev-vdW-DF2": [4.2, 4.1, 4.0, 3.9], "optB88-vdW": [4.2, 4.1, 4.0, 3.9], "HSE06-D3(BJ)": [4.2, 4.1, 4.1, 4.0], "ωB97M-V": [4.2, 4.1, 4.0, 3.9], "spread": [0.0, 0.0, 0.1, 0.1]}}, {"equation": "O–H* + HfCl₄ → O–HfCl₃* + HCl", "note": "Its path passes through a minimum at -4.38 eV in r²SCAN+rVV10, and its rate includes the wait there, with another state's vibrations standing in for that minimum's.", "vibrations": "calculated", "over_its_transition_state_from_the_bound_molecule": {"log10_prefactor_per_second_at_250_C": 13.1, "log10_rate_constant_per_second": {"r²SCAN+rVV10": [2.3, 4.4, 5.8, 6.8], "rev-vdW-DF2": [2.5, 4.5, 5.9, 6.9], "optB88-vdW": [2.5, 4.5, 5.9, 6.9], "HSE06-D3(BJ)": [2.0, 4.1, 5.5, 6.6], "ωB97M-V": [2.7, 4.7, 6.0, 7.0], "spread": [0.7, 0.6, 0.5, 0.4]}}, "log10_rate_per_site_per_second_if_it_were_the_only_reaction": {"r²SCAN+rVV10": [-8.2, -3.6, -0.5, 1.8], "rev-vdW-DF2": [-6.2, -2.0, 0.9, 2.9], "optB88-vdW": [-6.8, -2.4, 0.5, 2.6], "HSE06-D3(BJ)": [-9.1, -4.3, -1.0, 1.3], "ωB97M-V": [-8.2, -3.6, -0.4, 1.8], "spread": [2.9, 2.3, 1.9, 1.6]}}]}, "notes_on_the_results": {"doubts": ["The face has rearranged under the bound molecule, in that 7 of its Zn–O and 1 of its O–H bonds parted. The binding includes that, and no barrier to it was searched for."]}, "run_times": ["placing of the adsorbate's starts, by geometry alone: 4 s on 4 vCPUs (Intel Xeon).", "relaxations with a learned potential, and not DFT, 2 runs (119 atoms): 1 to 35 s each on one shared H100.", "anneals by molecular dynamics, and relaxations with a learned potential, and not DFT, 3 runs (117 to 119 atoms): 29 to 56 s each on one shared H100.", "search for poses with the learned potential PET-MAD-S 1.6.0 and D3 (119 atoms): 1,405 s on 16 vCPUs (AMD EPYC).", "r²SCAN+rVV10 relaxation, with the learned potential PET-MAD choosing the steps, 13 runs (114 to 119 atoms): 46 to 303 s each on 16 vCPUs (AMD EPYC, Intel Xeon).", "r²SCAN+rVV10 single point, with a search for lower electronic states, 17 runs (114 to 119 atoms): 59 to 322 s each on 16 vCPUs (AMD EPYC, Intel Xeon).", "r²SCAN+rVV10 relaxation of a molecule in the DFT code, with the learned potential PET-MAD choosing the steps, 2 runs (2 to 5 atoms): 19 to 21 s each on 8 vCPUs (AMD EPYC).", "r²SCAN+rVV10 single point of a molecule in the DFT code, with a search for lower electronic states, 2 runs (2 to 5 atoms): 16 to 35 s each on 8 vCPUs (AMD EPYC).", "search for the step's paths with the learned potential PET-MAD and D3(BJ), 2 runs (119 atoms): 3,984 to 6,265 s each on 16 vCPUs (AMD EPYC).", "first guesses at the step's saddles with the learned potential PET-MAD and D3(BJ), 2 runs (119 atoms): 420 to 439 s each on 16 vCPUs (AMD EPYC, Intel Xeon).", "searches for saddles and their ends with a learned potential, and not DFT, 6 runs (119 atoms): 31 to 345 s each on one shared H100.", "turning groups about their bonds, with no energies, 2 runs: 2 to 3 s each on 4 vCPUs (AMD EPYC).", "checks of the proposed structures with the learned potential PET-MAD and D3(BJ), 2 runs (119 atoms): 321 to 966 s each on 8 vCPUs (Intel Xeon).", "r²SCAN+rVV10 search for saddles and their ends in the DFT code, with the learned potential PET-MAD choosing the steps, 2 runs (119 atoms): 1,088 to 2,827 s each on 32 vCPUs (Intel Xeon).", "rev-vdW-DF2 single point of a molecule in the DFT code, with a search for lower electronic states, 2 runs (2 to 5 atoms): 13 to 25 s each on 8 vCPUs (AMD EPYC).", "optB88-vdW single point of a molecule in the DFT code, with a search for lower electronic states, 2 runs (2 to 5 atoms): 13 to 25 s each on 8 vCPUs (AMD EPYC).", "HSE06-D3(BJ) single point of a molecule in the DFT code, with a search for lower electronic states, 2 runs (2 to 5 atoms): 12 to 31 s each on 8 vCPUs (AMD EPYC).", "ωB97M-V single point of a molecule in the DFT code, with a search for lower electronic states, 2 runs (2 to 5 atoms): 53 to 54 s each on 8 vCPUs (AMD EPYC).", "rev-vdW-DF2 single point, with a search for lower electronic states, 3 runs (114 to 119 atoms): 38 to 95 s each on 16 vCPUs (AMD EPYC).", "optB88-vdW single point, with a search for lower electronic states, 3 runs (114 to 119 atoms): 49 to 98 s each on 16 vCPUs (AMD EPYC, Intel Xeon).", "HSE06-D3(BJ) single point, with a search for lower electronic states, 3 runs (114 to 119 atoms): 249 to 527 s each on 16 vCPUs (AMD EPYC, Intel Xeon).", "ωB97M-V single point, with a search for lower electronic states, 3 runs (114 to 119 atoms): 811 to 1,354 s each on 16 vCPUs (AMD EPYC, Intel Xeon).", "rev-vdW-DF2 single points on 4 structures in the DFT code, with a search for lower electronic states (119 atoms): 485 s on 16 vCPUs (Intel Xeon).", "optB88-vdW single points on 4 structures in the DFT code, with a search for lower electronic states (119 atoms): 157 s on 16 vCPUs (AMD EPYC).", "HSE06-D3(BJ) single points on 4 structures in the DFT code, with a search for lower electronic states (119 atoms): 1,820 s on 16 vCPUs (AMD EPYC).", "ωB97M-V single points on 4 structures in the DFT code, with a search for lower electronic states (119 atoms): 3,984 s on 16 vCPUs (Intel Xeon).", "rev-vdW-DF2 single points on 6 structures in the DFT code, with a search for lower electronic states (119 atoms): 1,112 s on 16 vCPUs (Intel Xeon).", "optB88-vdW single points on 6 structures in the DFT code, with a search for lower electronic states (119 atoms): 984 s on 16 vCPUs (Intel Xeon).", "HSE06-D3(BJ) single points on 6 structures in the DFT code, with a search for lower electronic states (119 atoms): 3,361 s on 16 vCPUs (Intel Xeon).", "ωB97M-V single points on 6 structures in the DFT code, with a search for lower electronic states (119 atoms): 3,967 s on 16 vCPUs (AMD EPYC).", "r²SCAN+rVV10 force constants by finite differences in the DFT code, 11 runs (114 to 119 atoms): 282 to 2,084 s each on 16 vCPUs (AMD EPYC, Intel Xeon).", "r²SCAN+rVV10 force constants by finite differences in the DFT code, 2 runs (2 to 5 atoms): 107 to 127 s each on 8 vCPUs (AMD EPYC, Intel Xeon)."]}